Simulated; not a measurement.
{"formula": "BaZnGe", "space_group": "P6_3/mmc", "property": "Bader charges", "method": {"name": "r²SCAN, with Bader's analysis of the density", "program": "our DFT code", "known_error": "In our tests on over 100 crystals, our DFT code's and VASP's mean charges of an element differed by 0.01 e in the median, and by about 0.3 e at most, in perchlorates, where our DFT code's match a calculation with all the electrons."}, "notes": ["A Bader charge is not an oxidation state: in a salt it's usually smaller, and in an alloy it also counts how the atoms share the space.", "Our own script averages the atoms' charges, and gives any maximum of the density on a bond between two like atoms of a non-metal or metalloid to those atoms.", "Electrons between the atoms, as in an electride, count as an atom's unless the density has a maximum there."], "values": {"mean_charges_e": {"Ba": 1.27, "Zn": -0.1, "Ge": -1.17}, "mean_basin_volumes_Å3": {"Ba": 28.7, "Zn": 21.6, "Ge": 32.6}}, "structure": {"cell": {"a": 4.423, "c": 9.784}, "sites": [["Ba", "2a", 0, 0, 0], ["Zn", "2c", "1/3", "2/3", 0.25], ["Ge", "2d", "1/3", "2/3", 0.75]], "relaxed_in": "r²SCAN", "starting_structure": "a measured one from the Crystallography Open Database"}, "ground_state": {"method": "r²SCAN", "program": "our DFT code", "energy_above_hull_meV_per_atom": 0, "magnetic_order": "none"}, "run_times": {"this_property": ["Our DFT code, r²SCAN single point with Bader charges (6 atoms, 605 k-points): 8 s on 4 vCPUs (AMD EPYC)."]}}